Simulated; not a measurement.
{"formula": "La2Ni2Pt5In", "space_group": "P4/mbm", "property": "electric field gradients and quadrupole couplings", "method": {"name": "r²SCAN", "program": "our DFT code", "known_error": "These runs use's own PAW data, which differ from the ground state's."}, "notes": ["The gradients are for atoms at rest. Vzz is the tensor's principal value of largest size. A coupling is the size of eQVzz/h, for the isotope's tabulated quadrupole moment Q (Stone, IAEA, INDC(NDS)-0833, 2021). A site's number counts its element's sites in the structure's order.", "Spin–orbit coupling is left out, which can move the gradients at and beside Pt and In. In our tests it moved some heavy elements' by next to nothing, and Bi's in Bi₂Se₃ by over half."], "caution": "Some of these results are doubtful; see the notes after them.", "values": {"sites": {"La": {"Vzz_1e21_V_per_m2": -0.83, "asymmetry": 0.47, "isotope": "139La", "quadrupole_coupling_size_MHz": 4.15, "highest_NQR_line_MHz": 0.87}, "Ni": {"Vzz_1e21_V_per_m2": -3.59, "asymmetry": 0.88, "isotope": "61Ni", "quadrupole_coupling_size_MHz": 14.1, "highest_NQR_line_MHz": 7.89}, "Pt1": {"Vzz_1e21_V_per_m2": -26.0, "asymmetry": 0.54, "Vzz_axis": "at right angles to c"}, "Pt2": {"Vzz_1e21_V_per_m2": -15.4, "asymmetry": 0.3, "Vzz_axis": "at right angles to c"}, "In": {"Vzz_1e21_V_per_m2": -3.14, "asymmetry": 0.0, "isotope": "115In", "quadrupole_coupling_size_MHz": 58.6, "highest_NQR_line_MHz": 9.76}}}, "structure": {"cell": {"a": 9.419, "c": 4.024}, "sites": [["La", "4g", 0.1758, 0.6758, 0], ["Ni", "4g", 0.3776, 0.8776, 0], ["Pt", "2c", 0, 0.5, 0.5], ["Pt", "8j", 0.0681, 0.2123, 0.5], ["In", "2a", 0, 0, 0]], "relaxed_in": "r²SCAN", "starting_structure": "a calculated one from the Alexandria database"}, "ground_state": {"method": "r²SCAN", "program": "our DFT code", "energy_above_hull_meV_per_atom": 10, "magnetic_order": "none"}, "notes_on_the_results": {"notes": ["By Löwdin's projections in our DFT code, Pt1's d orbitals hold 8.99 electrons, and dxy + dx²−y² − (dxz + dyz)/2 − dz² is +0.08, with z along the axis of Vzz; Pt2's d orbitals hold 9.05 electrons, and dxy + dx²−y² − (dxz + dyz)/2 − dz² is +0.05, with z along the axis of Vzz. These counts move charge from anions to cations, so they compare only between sites with like neighbours, and to about 0.03 electron. A positive imbalance makes Vzz more positive, but uneven p orbitals, which aren't counted, often outweigh it.", "The gradient at Pt1 and Pt2 is what is left of large parts that cancel.", "The gradient at Ni is less sure than the known error says. In our repeats of gradients over 0.3 × 10²¹ V/m² that passed our other checks, our DFT code's and VASP's sizes differed by over a quarter at 17 of 48 sites of Ni, against 4% of the sites of most other elements.", "At La, Ni and In, a coarser mesh of k-points may change the gradient by up to a quarter, or by 0.04 × 10²¹ V/m² where it is small.", "We haven't compared a gradient at Pt1 and Pt2 with measurement, so the known error doesn't cover it.", "Where the asymmetry is near 1, Vzz's sign and axis say little."]}, "run_times": {"this_property": ["Our DFT code, r²SCAN single point with electric field gradients (20 atoms, 512 k-points): 3.5 min on 4 vCPUs (Intel Xeon).", "Our DFT code, r²SCAN single point with electric field gradients on a coarser k-mesh as a check (20 atoms, 252 k-points): 2.5 min on 4 vCPUs (Intel Xeon).", "Our DFT code, r²SCAN single point (20 atoms, 252 k-points): 22 s on 16 vCPUs (AMD EPYC).", "Together these used 30 vCPU-minutes."]}}